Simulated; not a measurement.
{"formula": "BaAu2SnBi", "space_group": "P2_1/m", "property": "Mössbauer parameters", "of": {"nucleus": "119Sn"}, "method": {"name": "r²SCAN+rVV10", "program": "dft", "known_error": "In our tests its isomer shifts missed 27 measured ones by 0.12 mm/s on average, and its splittings were typically a quarter off, and too large for tin(II)."}, "notes": ["The parameters are for atoms at rest. Velocities are for the γ ray of 23.87 keV. The splitting has the sign of eQVzz, for the excited level's tabulated quadrupole moment Q of −132 mb (Stone, IAEA, INDC(NDS)-0833, 2021).", "The isomer shift is against CaSnO₃ or SnO₂, from the density at the nucleus by a straight line that is fitted to the measured shifts of 27 sites. How well it ranks similar crystals hasn't been tested.", "Spin–orbit coupling is left out, which can move the gradients at and beside Au, Sn and Bi. In our tests it moved some heavy elements' by next to nothing, and Bi's in Bi₂Se₃ by over half.", "Where the asymmetry is near 1, the signs and Vzz's axis say little."], "structure": {"cell": {"a": 4.887, "b": 4.854, "c": 11.44, "beta": 90.83}, "sites": [["Ba", "2e", 0.2439, 0.25, 0.2371], ["Au", "2e", 0.2507, 0.25, 0.6504], ["Au", "2e", 0.7848, 0.25, 1.0004], ["Sn", "2e", 0.2791, 0.25, 0.884], ["Bi", "2e", 0.7486, 0.25, 0.5002]], "relaxed_in": "r²SCAN+rVV10", "starting_structure": "a guess, made by putting other elements into another crystal's structure, and relaxing or resizing it with learned potentials"}, "values": {"sites": {"Sn": {"isomer_shift_mm_per_s": 1.89, "quadrupole_splitting_mm_per_s": -0.11, "Vzz_1e21_V_per_m2": 1.15, "asymmetry": 0.9, "Vzz_axis": "at 29° to its shortest bond (to Au)"}}}, "ground_state": {"method": "r²SCAN+rVV10", "program": "dft", "energy_above_hull_meV_per_atom": 0, "magnetic_order": "none"}, "notes_on_the_results": {"notes": ["At Sn, a coarser mesh of k-points changes the quadrupole splitting by 0.01 mm/s.", "By Löwdin's projections, Sn's valence shell holds 1.50 s and 3.00 p electrons, of which the p orbital along the axis of Vzz holds 0.98 electrons, and the two across it 1.01 each on average. These counts move charge from anions to cations, so they compare only between sites with like neighbours, and to about 0.03 electron. In our tests an imbalance of under 0.2 electron followed the gradient poorly. In a few test crystals an s electron was worth about +3.6 mm/s of shift, and a p electron −0.4."]}, "run_times": {"this_property": ["r²SCAN+rVV10 single point with electric field gradients, 2 runs (10 atoms): 25 s (720 k-points) and 41 s (1,440 k-points) on 16 vCPUs (AMD EPYC).", "r²SCAN+rVV10 single point (10 atoms, 294 k-points): 20 s on 16 vCPUs (AMD EPYC).", "Together these used 23 vCPU-minutes."]}}